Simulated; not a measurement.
{"material": "amorphous Ta₆₁Hf₃₉ oxide", "family": "amorphous high-κ oxides", "design": {"base": "Ta", "second": "Hf", "second_percent": 39, "third": null, "third_percent": 0, "fourth": null, "fourth_percent": 0, "nitrogen": 0}, "nominal_atomic_percent": {"Hf": 11.8, "O": 69.74, "Ta": 18.46}, "method": "The learned potential PET-MAD-S 1.6 cooled 6 melts of about 98 atoms (starting temperature 4300 to 4500 K) at 95 to 99 K/ps, with its pressure corrected to DFT's, to 45% of their starting temperature, and then to 300 K in a few ps. r²SCAN+rVV10 then relaxed each glass's atoms and volume at 0 K. Springs kept the hot anions from pairing. So fast a quench leaves more disorder than a real glass has, and the composition may really crystallise or unmix. VASP then calculated the cells in r²SCAN+rVV10 at one k-point, without spin. A cell counts as relaxed if no force is over 0.15 eV/Å. A learned potential proposes how the ions follow a strain or a field, and directions in which it slides are pinned. That can leave one cell's modulus a fifth too high. The moduli are Voigt's averages, an upper bound. Neighbours are counted within 1.32 times the cation's usual distance to its three nearest anions, and their means are over the cations. The mean bond length averages each kind of bond's median. The formation energy is from the elements' crystals and molecules, whose runs had their own cutoff and k-meshes, with no correction. The electrons' responses are plain r²SCAN's. The spectrum is of independent electrons on a finer mesh, with the empty bands raised by HSE06's shift. Tauc's line is fitted where α is 30,000 to 200,000 per cm, and no gap is given where it ends well below the cells' lowest transitions. The index is at 633 nm, from ε∞ in a finite field, with that spectrum's dispersion.", "check_against_measurements": {"summary": "Against measurements on dense films and bulk glasses of oxides and oxynitrides, this method's mean error, and its root-mean-square error in a change, were: density 1% low and 5% (45 cases); Young's modulus 18% low and 21% (29 cases); index 1% high and 3% (34 cases); dielectric constant κ 3% low and 37% (76 cases); Tauc gap 13% low and 23% (31 cases, and 1 with no value). Over amorphous materials of all sorts, they were 1% high and 2% for 50 bond lengths, and 1% high and 13% for 53 coordination numbers. No formation energy or thermal conductivity was compared.", "properties": {"density": {"bar": "met", "least_change_taken_as_resolved": "12%"}, "Young's modulus": {"bar": "missed, with an error in a change of 21% (23% among films), against a bar of 11% and 64% for predicting no change", "least_change_taken_as_resolved": "26%"}, "refractive index": {"bar": "missed, with an error in a change of 4.1% among films, against a bar of 3.5% and 19% for predicting no change", "least_change_taken_as_resolved": "7%"}, "dielectric constant κ": {"bar": "missed, with an error in a change of 37% (45% among films), against a bar of 15% and 90% for predicting no change", "least_change_taken_as_resolved": "57%"}, "Tauc gap": {"bar": "missed, with an error in a change of 23%, against a bar of 9% and 39% for predicting no change", "least_change_taken_as_resolved": "26%"}, "mean bond length": {"bar": "missed, with an error in a change of 2.7% among films, against a bar of 2% and 22% for predicting no change", "least_change_taken_as_resolved": "4%"}, "mean coordination number": {"bar": "missed, with an error in a change of 13% (15% among films), against a bar of 10% and 69% for predicting no change", "least_change_taken_as_resolved": "17%"}}}, "density_g_per_cm3": {"mean": 8.014, "standard_error": 0.139, "cells": 6}, "youngs_modulus_gpa": {"mean": 109.155, "standard_error": 6.591, "cells": 6}, "refractive_index": {"mean": 2.06, "standard_error": 0.024, "cells": 4}, "static_dielectric_constant": {"mean": 16.79, "standard_error": 1.66, "cells": 4}, "tauc_gap_ev": {"mean": 4.691, "standard_error": 0.104, "cells": 4}, "mean_coordination": {"mean": 5.898, "standard_error": 0.085, "cells": 6}, "mean_bond_length_angstrom": {"mean": 2.02, "standard_error": 0.007, "cells": 6}, "formation_energy_ev_per_atom": {"mean": -3.259, "standard_error": 0.008, "cells": 6}, "reuss_lower_bound_on_youngs_modulus_gpa": 91.358, "neighbours": {"Hf": {"O": {"number": 6.304, "median_distance_angstrom": 2.095}}, "O": {"Hf": {"number": 1.066, "median_distance_angstrom": 2.095}, "Ta": {"number": 1.493, "median_distance_angstrom": 1.967}}, "Ta": {"O": {"number": 5.639, "median_distance_angstrom": 1.967}}}, "spectrum": {"note": "Near and below the gap it includes the defect states that so fast a quench leaves.", "photon_energy_ev": [3.7, 4.2, 4.7, 5.2, 5.7, 6.2, 6.7, 7.2, 7.7], "epsilon_2": [0.0, 0.0, 0.036, 0.427, 1.554, 3.134, 4.339, 4.878, 4.872]}, "notes_on_the_results": {"remarks": ["HSE06's highest filled and lowest empty levels at Γ, which may be a defect's, lie 4.53, 4.70, 4.87, 4.61 eV apart in the cells. It puts the six levels on each side of the gap 1.07 eV further apart, on average, than r²SCAN does.", "Tauc's line is fitted to the cells' mean r²SCAN spectrum of independent electrons, raised by that much, where α is 30,000 to 200,000 cm⁻¹. α first reaches 10,000 cm⁻¹ at 4.90 eV and 100,000 cm⁻¹ at 5.50 eV.", "The cells' own indices are 2.128, 2.030, 2.057, 2.021, and those cells' mean density is 7.900 g/cm³."]}, "run_times": ["melt and quench on the learned potential PET-MAD-S 1.6 (with VASP's single points, to correct its pressure), 6 runs (96 to 99 atoms): 3,918 to 8,851 s each on 4 vCPUs (AMD EPYC, Intel Xeon).", "r²SCAN+rVV10 relaxation in VASP, 6 runs (96 to 99 atoms): 338 to 1,571 s each on 16 vCPUs (AMD EPYC, Intel Xeon).", "r²SCAN response to a field in VASP, 4 runs (96 to 99 atoms): 1,379 to 2,959 s each on 16 vCPUs (AMD EPYC, Intel Xeon).", "r²SCAN+rVV10 force constants in VASP, 4 runs (96 to 99 atoms): 521 to 605 s each on 16 vCPUs (AMD EPYC, Intel Xeon).", "r²SCAN+rVV10 elastic constants in VASP, 6 runs (96 to 99 atoms): 756 to 2,000 s each on 16 vCPUs (AMD EPYC, Intel Xeon).", "HSE06 levels in VASP, 4 runs (96 to 99 atoms): 270 to 343 s each on 16 vCPUs (AMD EPYC, Intel Xeon).", "r²SCAN optical spectrum in VASP, 4 runs (96 to 99 atoms): 455 to 3,308 s each on 16 vCPUs (AMD EPYC, Intel Xeon).", "r²SCAN response to a field in VASP (again, by damped steps, as the Born charges had missed their sum rule) (96 atoms): 2,935 s on 16 vCPUs (AMD EPYC)."]}